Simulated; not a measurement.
{"material": "amorphous Si₅₈Al₃₂B₁₀ oxide", "nominal_atomic_percent": {"Al": 11.47, "B": 3.58, "O": 64.16, "Si": 20.79}, "how_its_cells_were_made": "The learned potential PET-MAD-S 1.6 cooled 6 melts of about 101 atoms (starting temperature 4300 to 4500 K) at 120 K/ps, with its pressure corrected to DFT's, to 45% of their starting temperature, and then to 300 K in a few ps. VASP, in r²SCAN+rVV10 without spin, then relaxed each glass's atoms and volume at 0 K. Springs kept the hot anions from pairing. So fast a quench leaves more disorder than a real glass has, and the composition may really crystallise or unmix.", "cells": 6, "density": {"method": "The volume that VASP's r²SCAN+rVV10 gave after the learned potential's quench.", "known_error": "It was 4% from the measured density (root mean square) in 45 oxide glasses and dense films.", "g_per_cm3": 2.37}, "thermal_conductivity": {"method": "Calculated by the harmonic theory of Allen and Feldman, in r²SCAN+rVV10 without spin, by our plane-wave PAW DFT code. That relaxed each cell's atoms again at its volume, to 0.003 eV/Å, and found its force constants by perturbation theory, at 500 eV and Γ. They were interpolated to 4×4×4 wavevectors, with the long-ranged forces of the Born charges. A mode's diffusivity sums its couplings to the others by the heat flux, and we gave that sum's delta function a Gaussian's standard deviation of 1.5 to 1.6 meV, which is four spacings of the lower half of the modes. The modes have Bose–Einstein statistics, and the structure is frozen at every temperature. Anharmonicity, the long free paths of sound waves, any electrons' heat and a film's interfaces are left out.", "known_error": "It usually reads low, and it failed its check on films. For about 55 bulk oxide glasses at room temperature, it gave a median 0.8 of the measured value, and 0.65 to 1.1 for eight in ten. About a quarter of those were measured as diffusivities, which we multiplied by our own heat capacities. For 19 oxide and nitride films the median was 0.8 too, but that range was 0.5 to 1.6, and it predicted the changes between one laboratory's films no better than assuming none. In–Zn and In–Ga–Zn oxides read 0.45 to 0.75, and no oxide of Hf or Zr could be checked. Other temperatures are nearly unchecked, and the cold values can be much lower still, as Si₃N₄'s was at 100 K.", "numerical_tests": "In tests on three to fourteen oxide cells each, other k-points, a higher cutoff or HSE06 moved the value at 300 K by under 2%. Twice the atoms moved Al₂O₃'s by 2%, and SiO₂'s by −1 ± 8%. VASP's force constants, with our own sum, agreed within 3% in two cells.", "at_300_k_w_per_m_k": 0.93, "its_standard_error_over_the_cells": 0.02, "by_cell_at_300_k_w_per_m_k": {"1": 0.89, "2": 1.01, "3": 0.953, "4": 0.951, "5": 0.881, "6": 0.888}, "thermal_diffusivity_at_300_k_mm2_per_s": 0.515, "by_temperature_w_per_m_k": {"100 K": 0.447, "150 K": 0.631, "200 K": 0.762, "250 K": 0.858, "300 K": 0.93, "400 K": 1.03, "500 K": 1.09, "600 K": 1.13}}, "minimum_thermal_conductivity": {"method": "Cahill and Pohl's formula, for comparison, with the speeds of sound from Voigt's averages of VASP's r²SCAN+rVV10 elastic constants. For those a learned potential proposed how the ions follow a strain.", "known_error": "For about 75 oxides and nitrides, the value at 300 K was a median 1.0 times the measured one, and 0.7 to 1.6 for eight in ten. Such cells' Young's moduli average about a fifth under the measured ones, so the speeds are probably a tenth low.", "longitudinal_and_transverse_speeds_km_per_s": [6.32, 3.6], "at_300_k_w_per_m_k": 1.1, "at_high_temperature_w_per_m_k": 1.3}, "thermodynamics": {"method": "Our harmonic sums over the same r²SCAN+rVV10 modes of our DFT code, at constant volume.", "known_error": "They weren't checked against measurements. They leave out anharmonicity, expansion, the glass transition and the configurational entropy.", "heat_capacity_j_per_g_k": {"100 K": 0.266, "150 K": 0.423, "200 K": 0.557, "250 K": 0.67, "300 K": 0.763, "400 K": 0.905, "500 K": 1.0, "600 K": 1.07}, "vibrational_entropy_at_300_k_j_per_k_and_mole_of_atoms": 14.0, "zero_point_energy_mev_per_atom": 103.0}, "vibrations": {"method": "Our sums over the same harmonic r²SCAN+rVV10 modes and Allen–Feldman diffusivities of our DFT code, with the cells pooled. A participation ratio is 1 where all atoms share a mode's energy equally.", "known_error": "They weren't checked against measurements. In four cells of various glasses, VASP's wavenumbers agreed within about 5 cm⁻¹ (root mean square). So small a cell describes the lowest band poorly, and overstates a localised mode's participation ratio.", "columns": ["per cent of the modes", "their mean diffusivity in mm²/s", "per cent of the conductivity at 300 K", "their mean participation ratio at Γ", "per cent of the infrared intensity at Γ, by the Born charges of every cell"], "by_wavenumber_per_cm": {"0 to 100": [5.4, 0.958, 16.4, 0.46, 0.1], "100 to 200": [11.7, 0.741, 27.0, 0.49, 0.6], "200 to 300": [12.4, 0.579, 20.6, 0.45, 1.8], "300 to 400": [13.1, 0.448, 15.2, 0.46, 5.2], "400 to 500": [10.7, 0.35, 8.4, 0.43, 9.1], "500 to 600": [7.0, 0.312, 4.1, 0.37, 5.2], "600 to 700": [7.0, 0.323, 3.5, 0.32, 5.7], "700 to 800": [7.7, 0.275, 2.6, 0.3, 9.2], "800 to 900": [5.4, 0.147, 0.8, 0.18, 8.2], "900 to 1000": [3.0, 0.061, 0.1, 0.08, 7.1], "1000 to 1100": [7.0, 0.143, 0.5, 0.15, 22.2], "1100 to 1200": [6.1, 0.253, 0.6, 0.18, 15.0], "1200 to 1300": [1.9, 0.198, 0.1, 0.08, 4.2], "1300 to 1400": [0.7, 0.07, 0.0, 0.04, 1.7], "1400 to 1500": [0.4, 0.108, 0.0, 0.02, 1.7], "1500 to 1600": [0.6, 0.068, 0.0, 0.02, 2.8]}}, "dielectric_response": {"method": "Perturbation theory in r²SCAN+rVV10 by our DFT code, on a shifted 2×2×2 mesh, with the ions' part from the harmonic modes at Γ. One soft mode can dominate that part in a cell, so these are medians over every cell.", "known_error": "These weren't themselves checked against measurements. In 356 oxide cells both constants were a median 2% above those of a method in VASP, whose static constant erred by about 25% against measured oxides. That one was 1.6 to 1.8 times too high for five of nine films with much La or Zr, and only 0.4 to 0.6 of the four highest measured constants, those of Nb₂O₅, SrTa₂O₆, LaLuO₃ and a bismuth borate.", "electronic_dielectric_constant": 2.28, "static_dielectric_constant": 4.73, "mean_born_charges_e": {"Al": 2.7, "B": 2.11, "O": -1.63, "Si": 3.18}}, "run_times": ["r²SCAN+rVV10 relaxation, perturbation theory with a field and Allen–Feldman sums in our DFT code, 6 runs (98 to 103 atoms): 351 to 483 s each on 16 vCPUs (AMD EPYC)."]}